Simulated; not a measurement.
{"formula": "Ba2NdCu3O6", "space_group": "P4/mmm", "property": "vacancy", "of": {"defect": "Ba vacancy", "charge": 0}, "method": {"name": "r²SCAN supercell, relaxed in a fixed cell", "program": "our DFT code", "known_error": "In 25 pure metals the vacancy's energy was 0.3 eV from the measured one on average and up to 1.1 eV off; no alloy or metallic compound was checked, and of magnetic compounds only two oxides, whose O vacancies were 0.3 and 0.9 eV too high."}, "notes": ["It is in an antiferromagnetic supercell of 96 atoms that repeats every 11.0 Å.", "The 4f electrons of Nd are held in the core, so their moments are left out, and their number can't change beside a vacancy.", "In the compound the chemical potential of Ba is at most its element's, and wherever it is lower, the vacancy costs less by as much.", "The remaining notes are on the crystal's structure and ground state.", "Nd is calculated as trivalent, with its 4f electrons held in the core, so their moment and levels are left out. Its PAW file is pslibrary's, regenerated with an added f projector that was set by agreement with VASP.", "Without a U, r²SCAN can turn an insulating oxide or halide with moments into a metal.", "r²SCAN can give a metal moments that are too large, or that the real one lacks, and can choose the wrong order."], "values": {"formation_energy_with_its_atom_put_in_its_element_eV": 6.83, "the_same_with_no_atom_moved_eV": 7.89, "element_as": "bcc Ba (space group Im-3m)", "change_of_net_moment_without_4f_moments_muB": 0.0}, "structure": {"cell": {"a": 3.889, "c": 11.931}, "sites": [["Ba", "2g", 0, 0, 0.3091], ["Nd", "1a", 0, 0, 0], ["Cu", "1d", 0.5, 0.5, 0.5], ["Cu", "2h", 0.5, 0.5, 0.1441], ["O", "2h", 0.5, 0.5, 0.3495], ["O", "4i", 0, 0.5, 0.1288]], "relaxed_in": "r²SCAN", "starting_structure": "a calculated one from the Materials Project"}, "ground_state": {"method": "r²SCAN", "program": "our DFT code", "energy_above_hull_meV_per_atom": 0, "magnetic_order_without_4f_moments": "antiferromagnetic"}, "notes_on_the_results": {"notes": ["Relaxing moves the nearest atoms: 8 O by 0.07 to 0.22 Å outwards.", "A learned potential (PET-OMat) gave DFT its first guess. It also pushed the atoms around this vacancy to look for other minima, and the lowest that it reached in that way led DFT to a higher form. Also relaxed: the same site from a pushed guess, 0.31 eV higher (its largest move is Cu's 1.31 Å and its shortest new contact is Cu–O at 1.82 Å). That comparison is only on the relaxation's coarser k-points."]}, "run_times": {"this_property": ["The learned potential PET-OMat, relaxations of a supercell with a vacancy (95 atoms, 1 defect position): 58 s on 16 vCPUs (Intel Xeon).", "Our DFT code, r²SCAN relaxation in a fixed cell, 3 runs (3×3×3 k-mesh, spin-polarised): from 2.2 min (96 atoms, 5 steps) to 6.6 min (95 atoms, 7 steps) on 16 vCPUs (AMD EPYC), summing to 11 min.", "Our DFT code, r²SCAN single point, 4 runs (spin-polarised): from 20 s (24 atoms, 108 k-points) to 4.9 min (95 atoms, 96 k-points) on 16 vCPUs (AMD EPYC), summing to 7.6 min.", "Together these used 5.3 vCPU-hours.", "Its runs, timed or not, include those on the perfect crystal, but not any shared ones behind its element's energy."]}}